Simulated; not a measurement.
{"material": "amorphous Tm₀.₆Ta₀.₄O₁.₉ on GaN", "family": "amorphous insulators on GaN and silicon carbide", "design": {"channel": "GaN", "host": "Tm", "guest": "Ta", "share": 0.4, "nitrogen": 0}, "what": "one cell of amorphous Tm₀.₆Ta₀.₄O₁.₉", "formula": "Ta14Tm20O65", "method": "Quenched from the melt with the learned potential PET-MAD, which also gave the vibrations, and relaxed with its cell in r²SCAN (our DFT code). The gap with vibrations is from one snapshot, so its difference from the gap at rest is noisy. A gap is at Γ. It passes over one filled level for every 20 anions, and up to as many empty ones that are spread over fewer than ten atoms. The optical permittivity is from r²SCAN in VASP.", "check_against_measurements": {"summary": "Barriers for holes were compared with 18 photoemission values from three groups, mostly of simple oxides on GaN. A change of insulator within one group's values was 0.63 eV off, against 1.03 eV for predicting no change, but among the metal oxides alone it was hardly better than predicting no change. Barriers for electrons failed the same check (1.6 eV off, no better than no change), and oxynitrides, the interface's own dipole and the other properties are unchecked.", "properties": {"barrier for holes": {"bar": "missed, with an error in a change of 0.63 eV, where 0.5 was allowed and predicting no change gives 1.03", "least_change_taken_as_resolved": "0.65 eV"}}, "failed": {"barrier for electrons": "an error in a change of 1.63 eV, against a bar of 0.50 and 1.60 for predicting no change"}}, "known_limit": "Against 12 measured cases on GaN and SiC, ten of this method's conduction edges were within about 0.8 eV, as often high as low. MgO's was about 3 eV too low, and that of an oxide of Al and Ti 1.5 eV too high. So a change in the barrier for electrons between insulators was no better than predicting none. Where our DFT code holds a lanthanide's 4f shell in the core, it uses pslibrary's PAW files with an added f projector. That projector was set by agreement with VASP, so a repeat in VASP isn't wholly independent.", "caveats": ["The learned potential treated Tm as Lu. DFT has Tm with its 4f shell in the core, so the edges leave out any 4f levels.", "By our own rule, a cell is partly crystallised if its cations' strongest Bragg peak is over half a perfect crystal's. Glassy ones have 0.15 to 0.4 of it, and some lie between.", "The hybrid's gaps of these glasses can miss those of real films by about 2 eV either way. Silica's is 9.9 eV against a measured 8.9 (Afanas'ev and Stesmans, 2000), and MgO's barriers on GaN are 2.3 eV for holes and 0.1 for electrons, against a measured 1.2 and 2.8 (Supardan and colleagues, 2019)."], "quench_ps": 14.1, "partly_crystallised": false, "density_g_cm3": 8.595, "optical_permittivity_zz": 3.933, "gap_ev": {"r2scan": 4.066, "hse06": 5.157, "dielectric_dependent_pbe0": 5.966, "dielectric_dependent_pbe0_with_vibrations": 5.363}, "cations": {"Ta": {"anions_around": 6.071, "median_bond_angstrom": 1.996}, "Tm": {"anions_around": 7.05, "median_bond_angstrom": 2.272}}, "largest_force_left_ev_angstrom": 0.02, "structure_from_learned_potential": {"lattice_angstrom": [[11.07, 0.0, 0.0], [0.0, 11.07, 0.0], [0.0, 0.0, 11.07]], "sites_fractional": [["Ta", 0.3467, 0.1483, 0.5651], ["Ta", 0.9067, 0.6255, 0.1666], ["Ta", 0.7366, 0.9713, 0.52], ["Tm", 0.9209, 0.4605, 0.41], ["Tm", 0.5384, 0.4104, 0.3984], ["O", 0.6787, 0.9517, 0.6846], ["O", 0.3408, 0.7337, 0.5807], ["Ta", 0.5858, 0.3238, 0.8136], ["O", 0.0099, 0.6307, 0.8063], ["O", 0.7277, 0.4182, 0.4616], ["O", 0.6151, 0.9154, 0.2185], ["O", 0.6675, 0.171, 0.8336], ["O", 0.2696, 0.5167, 0.5455], ["Ta", 0.7748, 0.2504, 0.5267], ["O", 0.0456, 0.096, 0.2898], ["O", 0.326, 0.0439, 0.7093], ["O", 0.845, 0.8365, 0.5711], ["O", 0.5674, 0.5397, 0.2539], ["Tm", 0.6662, 0.6946, 0.901], ["O", 0.954, 0.1534, 0.8395], ["O", 0.0211, 0.5296, 0.0562], ["O", 0.2407, 0.1883, 0.4147], ["Ta", 0.1255, 0.553, 0.9188], ["O", 0.4575, 0.7803, 0.3132], ["Tm", 0.1927, 0.5056, 0.1846], ["O", 0.556, 0.3317, 0.0055], ["Tm", 0.1019, 0.5513, 0.6411], ["Tm", 0.7654, 0.041, 0.2367], ["O", 0.4403, 0.4406, 0.759], ["O", 0.3289, 0.8859, 0.0453], ["O", 0.7515, 0.6208, 0.0707], ["O", 0.1919, 0.6842, 0.0057], ["O", 0.4999, 0.6807, 0.7823], ["O", 0.9775, 0.7712, 0.1362], ["O", 0.8527, 0.4293, 0.2103], ["Tm", 0.541, 0.9303, 0.0338], ["Tm", 0.6213, 0.7168, 0.2164], ["O", 0.4439, 0.9249, 0.8646], ["O", 0.9008, 0.1144, 0.0984], ["O", 0.4013, 0.3116, 0.4971], ["Tm", 0.3539, 0.6449, 0.4], ["O", 0.9127, 0.5901, 0.5575], ["O", 0.4435, 0.2226, 0.806], ["O", 0.2854, 0.9613, 0.2696], ["Tm", 0.5265, 0.0511, 0.7482], ["Ta", 0.2341, 0.3647, 0.4473], ["Tm", 0.942, 0.7646, 0.4154], ["O", 0.5932, 0.3022, 0.2403], ["Tm", 0.3586, 0.7398, 0.9164], ["O", 0.2475, 0.4495, 0.9909], ["O", 0.2347, 0.2662, 0.6434], ["Ta", 0.2823, 0.0035, 0.9136], ["O", 0.0157, 0.5964, 0.3045], ["O", 0.6976, 0.8885, 0.9317], ["O", 0.5256, 0.7313, 0.0362], ["O", 0.6496, 0.1041, 0.0811], ["O", 0.1031, 0.41, 0.7919], ["Tm", 0.6736, 0.4417, 0.1291], ["Tm", 0.1735, 0.8289, 0.159], ["O", 0.2212, 0.869, 0.8265], ["O", 0.2436, 0.6733, 0.2495], ["O", 0.5122, 0.5603, 0.5352], ["O", 0.0766, 0.3921, 0.5288], ["O", 0.5107, 0.1263, 0.5745], ["O", 0.8001, 0.6801, 0.2978], ["Ta", 0.5207, 0.1966, 0.119], ["Tm", 0.0398, 0.2462, 0.6815], ["Tm", 0.9781, 0.2645, 0.2242], ["O", 0.1936, 0.1552, 0.8779], ["O", 0.2566, 0.6026, 0.7827], ["O", 0.6773, 0.4719, 0.8414], ["O", 0.0835, 0.2711, 0.0633], ["O", 0.8976, 0.2641, 0.4091], ["O", 0.7762, 0.6763, 0.7432], ["O", 0.8756, 0.3447, 0.6407], ["O", 0.1214, 0.0361, 0.5537], ["O", 0.1174, 0.3734, 0.3059], ["O", 0.3322, 0.4564, 0.3276], ["Tm", 0.7978, 0.0222, 0.8233], ["Ta", 0.1584, 0.0216, 0.3832], ["Ta", 0.4089, 0.5904, 0.6709], ["Tm", 0.7499, 0.5018, 0.6529], ["O", 0.5841, 0.9226, 0.4608], ["O", 0.8308, 0.926, 0.3724], ["O", 0.0995, 0.8611, 0.3641], ["O", 0.4059, 0.1103, 0.0215], ["O", 0.7102, 0.1237, 0.4148], ["O", 0.0717, 0.7538, 0.6051], ["Ta", 0.4556, 0.9487, 0.3415], ["Ta", 0.9245, 0.7567, 0.7079], ["O", 0.6435, 0.3234, 0.6474], ["Ta", 0.0363, 0.1326, 0.9883], ["O", 0.8311, 0.1061, 0.6127], ["Tm", 0.2862, 0.3296, 0.8332], ["Tm", 0.2245, 0.8816, 0.6335], ["O", 0.4772, 0.1008, 0.2641], ["O", 0.1311, 0.9927, 0.0238], ["O", 0.9379, 0.8876, 0.8041], ["O", 0.3412, 0.9834, 0.48]]}, "structure_after_r2scan": {"lattice_angstrom": [[11.195, 0.06, -0.292], [0.06, 11.244, -0.091], [-0.292, -0.091, 10.679]], "sites_fractional": [["Ta", 0.3245, 0.14, 0.5774], ["Ta", 0.9087, 0.6229, 0.1619], ["Ta", 0.7737, 0.9767, 0.5206], ["Tm", 0.9056, 0.4747, 0.4081], ["Tm", 0.5226, 0.4039, 0.4213], ["O", 0.7084, 0.9921, 0.6814], ["O", 0.3502, 0.726, 0.5818], ["Ta", 0.5793, 0.3159, 0.7875], ["O", 0.0156, 0.6269, 0.82], ["O", 0.7197, 0.4262, 0.45], ["O", 0.6878, 0.902, 0.1788], ["O", 0.655, 0.1711, 0.8353], ["O", 0.2702, 0.5041, 0.5694], ["Ta", 0.7742, 0.2556, 0.5049], ["O", 0.9944, 0.1102, 0.2868], ["O", 0.3271, 0.0171, 0.7069], ["O", 0.8532, 0.831, 0.5797], ["O", 0.5536, 0.5669, 0.2825], ["Tm", 0.6612, 0.7274, 0.9116], ["O", 0.9559, 0.144, 0.8169], ["O", 0.0246, 0.5247, 0.0634], ["O", 0.2203, 0.1924, 0.4134], ["Ta", 0.1371, 0.54, 0.9289], ["O", 0.4647, 0.8241, 0.3151], ["Tm", 0.1958, 0.5286, 0.2042], ["O", 0.5476, 0.3355, 0.996], ["Tm", 0.0989, 0.5471, 0.6479], ["Tm", 0.8027, 0.0405, 0.226], ["O", 0.4337, 0.4287, 0.7702], ["O", 0.3263, 0.8884, 0.0525], ["O", 0.7467, 0.6316, 0.0764], ["O", 0.2057, 0.6707, 0.0316], ["O", 0.4989, 0.6692, 0.8041], ["O", 0.9789, 0.7679, 0.1438], ["O", 0.8416, 0.4397, 0.1955], ["Tm", 0.5258, 0.9382, 0.0655], ["Tm", 0.641, 0.7395, 0.2471], ["O", 0.4401, 0.9113, 0.8736], ["O", 0.8993, 0.0878, 0.05], ["O", 0.3926, 0.2907, 0.498], ["Tm", 0.3979, 0.6613, 0.3935], ["O", 0.9067, 0.5877, 0.5728], ["O", 0.4353, 0.2048, 0.7455], ["O", 0.2116, 0.0118, 0.2294], ["Tm", 0.5322, 0.0288, 0.7518], ["Ta", 0.2302, 0.3662, 0.4528], ["Tm", 0.9596, 0.7636, 0.4256], ["O", 0.5606, 0.3195, 0.2428], ["Tm", 0.3614, 0.7328, 0.9339], ["O", 0.2543, 0.4384, 0.0105], ["O", 0.2261, 0.2688, 0.6452], ["Ta", 0.2784, 0.9844, 0.898], ["O", 0.0252, 0.5922, 0.3087], ["O", 0.6592, 0.9156, 0.916], ["O", 0.5292, 0.7403, 0.0573], ["O", 0.6589, 0.1232, 0.0938], ["O", 0.1156, 0.4103, 0.8004], ["Tm", 0.6505, 0.4629, 0.145], ["Tm", 0.1733, 0.8345, 0.1599], ["O", 0.2208, 0.8499, 0.8116], ["O", 0.2505, 0.6942, 0.2779], ["O", 0.5215, 0.5515, 0.5616], ["O", 0.0698, 0.3953, 0.5218], ["O", 0.4955, 0.0766, 0.5476], ["O", 0.8153, 0.6631, 0.314], ["Ta", 0.5223, 0.2069, 0.1093], ["Tm", 0.0322, 0.2249, 0.6562], ["Tm", 0.9788, 0.2894, 0.2043], ["O", 0.1954, 0.1412, 0.8633], ["O", 0.2606, 0.5998, 0.7995], ["O", 0.6822, 0.4437, 0.8221], ["O", 0.0859, 0.2564, 0.0535], ["O", 0.8794, 0.2833, 0.3787], ["O", 0.7703, 0.6729, 0.7558], ["O", 0.8679, 0.3427, 0.6327], ["O", 0.1386, 0.0622, 0.5679], ["O", 0.1251, 0.3749, 0.2963], ["O", 0.3335, 0.4671, 0.3478], ["Tm", 0.7955, 0.0331, 0.868], ["Ta", 0.1306, 0.0431, 0.3682], ["Ta", 0.4024, 0.5824, 0.6837], ["Tm", 0.7407, 0.5041, 0.6472], ["O", 0.6293, 0.9021, 0.4518], ["O", 0.8632, 0.9265, 0.375], ["O", 0.1092, 0.876, 0.3979], ["O", 0.4112, 0.1182, 0.0028], ["O", 0.7076, 0.1166, 0.4065], ["O", 0.0676, 0.7459, 0.6147], ["Ta", 0.481, 0.9803, 0.3905], ["Ta", 0.919, 0.7468, 0.7274], ["O", 0.6281, 0.3091, 0.6133], ["Ta", 0.0463, 0.1197, 0.9679], ["O", 0.8752, 0.119, 0.5703], ["Tm", 0.2891, 0.3121, 0.8431], ["Tm", 0.2169, 0.8706, 0.6045], ["O", 0.4845, 0.0734, 0.2477], ["O", 0.1258, 0.9722, 0.9954], ["O", 0.9106, 0.8731, 0.8342], ["O", 0.3195, 0.9833, 0.4555]]}, "run_times": ["r²SCAN and HSE06 on the channel's crystal in our DFT code (4 atoms): 11 s on 16 vCPUs (Intel Xeon).", "melt, quench and vibrations of the glass with PET-MAD, 6 runs (99 atoms): 1,842 to 2,835 s each on 4 vCPUs (AMD EPYC).", "r²SCAN relaxation of the glass in our DFT code, 6 runs (99 atoms): 150 to 745 s each on 16 vCPUs (AMD EPYC, Intel Xeon).", "levels of the glass in our DFT code, once with HSE06 and twice with dielectric-dependent PBE0, 6 runs (99 atoms): 195 to 895 s each on 16 vCPUs (AMD EPYC, Intel Xeon).", "melt and quench of the insulator on the channel with PET-MAD, 10 runs (281 atoms): 916 to 1,679 s each on 16 vCPUs (AMD EPYC, Intel Xeon).", "r²SCAN relaxation of the stack in our DFT code, 10 runs (371 atoms): 413 to 1,656 s each on 16 vCPUs (Intel Xeon)."]}